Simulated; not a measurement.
{"formula": "Ca2AgAu7", "space_group": "P-4m2", "property": "optical response and colour of a metal", "method": {"name": "r²SCAN", "program": "dft", "known_error": "In our tests on 21 metals, its reflectance near 633 nm missed the measured one by 4 percentage points in the median, but by 19 to 28 in copper, TiN and AuAl₂, and in an earlier test by 38 in VN."}, "notes": ["The spectrum is that of independent particles, without local fields or spin–orbit coupling. The free electrons' damping isn't calculated, but taken as 0.1 eV. The transitions between bands are smeared by 0.1 eV, and their lifetimes, which would smooth peaks and dips, are left out.", "A reflectance is a flat surface's at normal incidence, and the colour is that of its mirror reflection in daylight. They and ε are means over polarisations. The film is free-standing and has that mean ε, and the sunlight is AM1.5G. The sphere is far smaller than the wavelength, and a value for a range is a mean over photon energy.", "r²SCAN puts the filled d bands of Au too high, so any transitions from them begin too low, in a true metal by some tenths of an eV.", "The lowest plasmon is taken as the first energy at which ε₁ rises through zero with an ε₂ under 2, or under 5 if that zero is sharp. The strongest peak of energy loss can lie far higher. Over 8 eV ε₁ often grazes zero, so the plasmon can be many eV wide, and another zero could have counted. Its energy hasn't been tested against measurement."], "values": {"unscreened_plasma_energy_of_free_electrons_eV": 4.87, "least_unscreened_plasma_energy_over_polarisations_eV": 4.19, "polarisation_of_plasmon_and_onset": "along c", "lowest_plasmon_eV": 9.63, "interband_onset_eV": null, "reflectance_percent": {"450 nm": 39, "550 nm": 52, "633 nm": 58, "650 nm": 60}, "permittivity_at_633_nm": {"ε1": -5.6, "ε2": 9.7}, "interband_ε2": {"0.5 eV": 71, "0.75 eV": 36, "1 eV": 20, "1.25 eV": 16, "1.5 eV": 15, "2 eV": 9.2, "3 eV": 9.1, "5 eV": 5.3}, "plasmonic_quality_−ε1/ε2_at_633_nm": 0.57, "colour_CIELAB": {"L*": 77, "a*": -1, "b*": 13, "C*": 13}, "sunlight_absorbed_by_an_opaque_piece_percent": 38, "daylight_through_a_10_nm_film_percent": 41, "width_of_hyperbolic_range_eV": 0.0, "absorption_of_a_small_sphere_in_water_um2_per_um3": {"400 to 700 nm": 27, "700 to 1350 nm": 6.2}, "mean_interband_ε2_from_800_to_2500_nm": 28}, "structure": {"cell": {"a": 3.983, "c": 13.367}, "sites": [["Ca", "2g", 0, 0.5, 0.2515], ["Ag", "1a", 0, 0, 0], ["Au", "1b", 0.5, 0.5, 0], ["Au", "1c", 0.5, 0.5, 0.5], ["Au", "1d", 0, 0, 0.5], ["Au", "2g", 0, 0.5, 0.6509], ["Au", "2g", 0, 0.5, 0.8504]], "relaxed_in": "r²SCAN", "starting_structure": "a calculated one from the Alexandria database"}, "ground_state": {"method": "r²SCAN", "program": "dft", "energy_above_hull_meV_per_atom": 61, "magnetic_order": "none"}, "notes_on_the_results": {"notes": ["The free electrons' plasma energy is 4.87 eV (4.2 across c and 6.0 along c). The plasmon is given for light polarised along c, where the crystal conducts best. That polarisation's ε₁ first rises through zero at 4.29 eV, but with an ε₂ of 5.9 that is too damped to count as a plasmon. The lowest zero that is sharp, or has little loss, is the plasmon at 9.63 eV.", "Up to 8 eV, the mean ε₂ of the transitions between bands has a local peak of 9.0 at 3.0 eV. For light polarised along c, the ε₂ of the transitions between bands is already over 1 at 0.3 eV, the lowest energy that is looked at, so no onset is given. A clear window, in which it stays under 1 just above the plasmon, is looked for only where the plasmon lies under 5 eV.", "At 633 nm, by axis, ε is −3.7 + 11i across c and −9.2 + 7.0i along c. Depending on the polarisation, it reflects 52% across c and 71% along c, a contrast of 18 points by the unrounded values.", "Between 0.5 and 5 eV, a small sphere of it in water absorbs with its most prominent peak at 2.56 eV, where its cross-section for each volume is 36 μm² per μm³ and ε is −3.5 + 5.7i for the polarisation that absorbs most. By 5 eV that cross-section has risen further, to 80. The sphere's plasmon needs ε₁ near −3.5 and a small ε₂.", "From 2.61 eV to 3.08 eV, ε₁ is negative for one polarisation and positive for another, and that is the widest of several such stretches. But to count as hyperbolic it has to be larger in size than ε₂ in both, and no such range is 0.05 eV wide. Within that stretch it comes nearest at 2.80 eV, where ε is 1.4 + 9.2i across c and −1.4 + 6.0i along c."]}, "run_times": {"this_property": ["r²SCAN single point with independent-particle optics (10 atoms, 288 k-points, 159 bands, k·p interpolation between the k-points): 4.1 min on 4 vCPUs (Intel Xeon)."]}}